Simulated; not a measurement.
{"formula": "BaIn2Se4", "space_group": "Fddd", "property": "point defect", "of": {"defect": "La on Ba's site", "site": ["Ba", "8a", 0.125, 0.125, 0.125]}, "method": {"name": "r²SCAN+rVV10 supercell at one k-point, searched from several starting structures in PBEsol, corrected for its size, and set against HSE06's band edges", "program": "VASP 6.6.1, with our DFT code for the band edges and the permittivity, and pydefect 0.10.1 for the correction"}, "notes": ["Charges from +1 to −3 were calculated, in a supercell of 56 atoms whose images lie 13.2 Å apart. There, at one mean-value k-point, away from Γ, VASP relaxed 23 defect structures with PBEsol, and then, with r²SCAN+rVV10, the best at each charge that the defect held. A relaxation stops, often at its first step in the second functional, once it is predicted to gain under 4 meV more in the first or 8 meV in the second, and that gain is counted. One that runs out of steps may have up to 50 meV left. The size correction (after Kumagai and Oba) uses a static permittivity of 8.0 to 10.6 by axis. Of three sites it is on the one that is lowest at a charge of +1, by 0.01 and 0.03 eV in PBEsol. Its other charges were started only there, and on another site its levels may differ.", "Where La has a partly filled d or f shell, its levels are less sure, since r²SCAN misplaces such a shell.", "The remaining notes are on the crystal's structure and ground state.", "The gap in r²SCAN+rVV10 is typically 20 to 30% too narrow, by our tests."], "caution": "Some of these results are doubtful; see the notes after them.", "values": {"host_band_gap_eV": 2.67, "stable_charges": [1, 0], "further_charges_may_be_stable": true, "transition_levels": [{"charges": "+1/0", "above_valence_band_eV": null, "below_conduction_band_eV": null}], "formation_energy_with_fermi_level_at_valence_band_top_eV": {"+1": -1.43, "0": null, "-1": 3.69}, "formation_energy_with_fermi_level_in_mid_gap_eV": -0.1, "growth_for_these_energies": {"favours_the_defect": "most", "chemical_potentials_from_elements_at_0_K_eV": {"La": -4.83, "Ba": -4.64}, "in_equilibrium_with": ["solid In₂Se₃ (structure by analogy)", "solid InSe from the Materials Project", "solid BaLa₂In₂Se₇ from OQMD"]}, "unpaired_electrons": {"+1": 0, "0": 1}}, "structure": {"origin_choice": 2, "cell": {"a": 13.639, "b": 22.529, "c": 22.768}, "sites": [["Ba", "8a", 0.125, 0.125, 0.125], ["Ba", "8b", 0.125, 0.125, 0.625], ["Ba", "16g", 0.125, 0.125, 0.3726], ["In", "32h", 0.0868, 0.3043, 0.2498], ["In", "32h", 0.1245, 0.2613, 0.7507], ["Se", "32h", 0.001, 0.25, 0.3372], ["Se", "32h", 0.0014, 0.2504, 0.6633], ["Se", "32h", 0.0043, 0.0927, 0.2488], ["Se", "32h", 0.0166, 0.0853, 0.7512]], "relaxed_in": "r²SCAN+rVV10", "starting_structure": "a calculated one from the Materials Project"}, "ground_state": {"method": "r²SCAN+rVV10", "program": "our DFT code", "energy_above_hull_meV_per_atom": 0, "magnetic_order": "none"}, "notes_on_the_results": {"notes": ["Aligned by the mean electrostatic potential, HSE06's valence-band top lies 0.27 eV below r²SCAN+rVV10's, and its conduction-band bottom 0.19 eV above r²SCAN+rVV10's, whose gap is 2.21 eV with the supercell's settings. Unless it is said below, a deep level stays put while those edges move, so its depth changes by that edge's shift.", "It isn't known whether the defect can turn negative.", "At a charge of +1, it has 8 Se at 3.16 to 3.25 Å, where Ba had 8 Se at 3.34 to 3.41 Å. At a charge of 0 the defect has the localised electron. 32% of its orbital is on one In, with 38% in all on three Se nearby. The In's 4 bonds to Se, of 2.54 to 2.65 Å, lengthen by between 0.13 and 0.18 Å. The In moves 0.28 Å relative to those neighbours.", "At a charge of −1 it or the atoms near it can rearrange, but the best such structure that was found misses being stable by 0.05 eV where it comes nearest: it has 8 Se at 3.04 to 3.40 Å, where Ba had 8 Se at 3.34 to 3.41 Å.", "The following capture's numbers are only for information, and aren't settled, since the energy of one of its two charges isn't. At a charge of 0 the defect can capture a hole from the valence-band top, which frees 2.40 eV. The atoms then move, by 5.8 amu^½ Å in mass-weighted distance, and give 0.60 eV to phonons, so the emission peaks at 1.80 eV. Of that relaxation, 0.10 eV is the correction for the cell's size, mostly for the ions' polarisation beyond it. The motion and its forces are only those within the cell. By the forces that set off that motion, the phonons' mean energy is 16 meV, and so the Huang–Rhys factor is 37. That makes the band 0.23 eV wide at half its height in the cold, and 0.42 eV at 300 K. The two states' parabolas cross 1.4 eV up, which is the classical barrier to capture without light. Any error in HSE06's gap passes into these energies.", "At a charge of 0 the electron is loosely trapped. In our tests such ones came out up to 1.1 eV deeper than in HSE06, so that charge's energy and levels aren't settled.", "These numbers aren't settled, and are only for information. With the Fermi level at the valence-band top, the formation energy came out at 0.96 eV at a charge of 0. A localised carrier's energy is from an orbital of the distorted cell without it, and moves with its band edge from r²SCAN to HSE06. Counted from the valence-band top, the runs put the level (+1/0) at 2.40 eV.", "With the Fermi level less than 1.43 eV above the valence-band top its energy is below zero, so it would form until it had pushed the Fermi level back.", "Only the nearest neighbours are listed, so longer bonds may be left out. HSE06 often makes so wide a gap too narrow, by a few tenths of an eV or, in the widest, by over 2 eV, so levels may lie further from one edge or both than is given, and one just inside the true gap may be missed. The edges' error also passes into the formation energies of charged states, and of those with a shallow or localised carrier."], "on_the_method": {"known_error": "Twenty donors' levels were 0.15 eV from measured ones on average, but the seven deeper than 0.1 eV were 0.4 off and the worst 1.4; formation energies were 0.5 eV off for Schottky and Frenkel pairs, nearly all in halides, and a like calculation of neutral oxygen vacancies was 0.8 eV off."}}, "run_times": {"this_property": ["Our DFT code, r²SCAN single point, 2 runs (56 atoms): 13 s (9 k-points) and 30 s (3×3×3 k-mesh) on 16 vCPUs (AMD EPYC).", "Our DFT code, r²SCAN single point with band energies, 3 runs (56 atoms): from 22 s (9 k-points, bands at 4 k-points) to 35 s (3×3×3 k-mesh, bands at 4 k-points) on 16 vCPUs (AMD EPYC), summing to 90 s.", "Our DFT code, HSE06 single point (56 atoms, 3 k-points): 6.6 min on 32 vCPUs (AMD EPYC).", "Our DFT code, r²SCAN DFPT Γ-point phonons, permittivity and Born charges with their ground state (56 atoms, 2×2×2 k-mesh, further k-points of its own for the field's response): 9.4 min on 16 vCPUs (AMD EPYC).", "pydefect, finite-size charge corrections, 35 runs: 2 to 6 s each on 4 vCPUs (AMD EPYC), summing to 92 s.", "Its runs, timed or not, include those on the perfect crystal, and any on an element, but not those behind its hull of competing phases."]}}